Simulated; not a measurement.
{"formula": "V3N2", "space_group": "R-3c", "property": "band gap", "method": {"name": "HSE06, without phonons or spin–orbit coupling", "program": "dft", "known_error": "In our tests HSE06 closed several narrow gaps, of up to 0.3 eV, and an optical one of 0.75 eV. A zero can also be false where the real crystal has a lower symmetry."}, "notes": ["The calculation keeps the crystal's symmetry, so it could miss a gap that needs orbitals or charges to order, or atoms to pair."], "structure": {"cell": {"a": 4.858, "c": 14.26}, "sites": [["V", "18e", 0.3228, 0, 0.25], ["N", "12c", 0, 0, 0.1584]], "relaxed_in": "r²SCAN", "starting_structure": "a calculated one, made by putting other elements into a structure from the Materials Project or the Crystallography Open Database and relaxing it with the learned potential PET-OMat"}, "values": {"band_gap_eV": 0.0}, "ground_state": {"method": "r²SCAN", "program": "dft", "energy_above_hull_meV_per_atom": 47, "band_gap_eV": 0.0, "magnetic_order": "none"}, "run_times": {"this_property": ["HSE06 single point with band energies (10 atoms, 196 k-points, bands at 8 k-points): 2.0 min on 16 vCPUs (AMD EPYC).", "HSE06 single point (10 atoms, 196 k-points): 38 s on 16 vCPUs (AMD EPYC).", "Together these used 43 vCPU-minutes."]}}